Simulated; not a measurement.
{"material": "amorphous Al₀.₆Hf₀.₄O₁.₂₄N₀.₃₁ on GaN", "family": "amorphous insulators on GaN and silicon carbide", "design": {"channel": "GaN", "host": "Al", "guest": "Hf", "share": 0.4, "nitrogen": 0.2}, "what": "band alignment of amorphous Al₀.₆Hf₀.₄O₁.₂₄N₀.₃₁ on GaN(0001)", "method": "The line-up is the mean of 10 stacks in r²SCAN, and the insulator's edges are the median of 6 vibrating cells in dielectric-dependent PBE0. All were quenched with the learned potential PET-MAD. The channel's edges are HSE06's, with spin–orbit coupling. The code is our DFT code, but for the channel's lattice and spin–orbit shift and the permittivity, which are VASP's. The interfaces are abrupt, with no interlayer. A stack has a gap if r²SCAN gives it over 0.3 eV at its one k-point. The others are averaged in, and the barriers are unsound if they are the majority. The optical permittivity is from r²SCAN in VASP.", "check_against_measurements": {"summary": "Barriers for holes were compared with 18 photoemission values from three groups, mostly of simple oxides on GaN. A change of insulator within one group's values was 0.63 eV off, against 1.03 eV for predicting no change, but among the metal oxides alone it was hardly better than predicting no change. Barriers for electrons failed the same check (1.6 eV off, no better than no change), and oxynitrides, the interface's own dipole and the other properties are unchecked.", "properties": {"barrier for holes": {"bar": "missed, with an error in a change of 0.63 eV, where 0.5 was allowed and predicting no change gives 1.03", "least_change_taken_as_resolved": "0.65 eV"}}, "failed": {"barrier for electrons": "an error in a change of 1.63 eV, against a bar of 0.50 and 1.60 for predicting no change"}}, "known_limit": "Against 12 measured cases on GaN and SiC, ten of this method's conduction edges were within about 0.8 eV, as often high as low. MgO's was about 3 eV too low, and that of an oxide of Al and Ti 1.5 eV too high. So a change in the barrier for electrons between insulators was no better than predicting none.", "caveats": ["By our own rule, a cell is partly crystallised if its cations' strongest Bragg peak is over half a perfect crystal's. Glassy ones have 0.15 to 0.4 of it, and some lie between.", "The hybrid's gaps of these glasses can miss those of real films by about 2 eV either way. Silica's is 9.9 eV against a measured 8.9 (Afanas'ev and Stesmans, 2000), and MgO's barriers on GaN are 2.3 eV for holes and 0.1 for electrons, against a measured 1.2 and 2.8 (Supardan and colleagues, 2019)."], "against_photoemission": "This very pair wasn't compared. In the check's Al₂O₃ on GaN, the insulator's conduction edge over the channel's valence edge is 0.13 eV above the median of 3 series of measurements (whose values span 0.8 eV), and the barrier for holes is within 0.1 eV of the median of 2 series of measurements (whose values span 0.8 eV). In the check's Al₀.₆₄Ti₀.₃₆O₁.₆₈ on GaN, the insulator's conduction edge over the channel's valence edge is 1.55 eV above one group's measured value, and the barrier for holes is 0.66 eV above one group's measured value. Nitrogen moves the valence edge, and this design may miss by another amount.", "percent_of_stacks_with_a_gap": 100.0, "channel_gap_ev": 3.154, "values": {"electron_barrier_ev": 2.12, "hole_barrier_ev": 0.232, "insulator_gap_ev": 5.506, "density_g_cm3": 5.978, "optical_permittivity": 3.709}, "standard_errors_of_sampling": {"electron_barrier_ev": 0.106, "hole_barrier_ev": 0.1, "insulator_gap_ev": 0.1, "density_g_cm3": 0.084, "optical_permittivity": 0.041}, "partly_crystallised_but_counted_with_the_rest": {"stacks": "0 of 10", "cells_of_the_glass": "0 of 6"}, "definitions": "The barrier for holes is the channel's valence edge less the insulator's, and that for electrons is the insulator's conduction edge less the channel's. By our own rule, the glass's valence edge passes over one filled level for every 20 anions, which in oxides usually puts it 0.2 to 0.7 eV under the highest, and with nitrogen can put it further. Its conduction edge passes over up to as many empty levels that are spread over fewer than ten atoms.", "run_times": ["r²SCAN and HSE06 on the channel's crystal in our DFT code (4 atoms): 11 s on 16 vCPUs (Intel Xeon).", "melt, quench and vibrations of the glass with PET-MAD, 6 runs (115 atoms): 997 to 3,422 s each on 4 vCPUs (AMD EPYC, Intel Xeon).", "r²SCAN relaxation of the glass in our DFT code, 6 runs (115 atoms): 173 to 514 s each on 16 vCPUs (AMD EPYC, Intel Xeon).", "levels of the glass in our DFT code, once with HSE06 and twice with dielectric-dependent PBE0, 6 runs (115 atoms): 279 to 672 s each on 16 vCPUs (AMD EPYC, Intel Xeon).", "melt and quench of the insulator on the channel with PET-MAD, 10 runs (296 atoms): 812 to 3,243 s each on 16 vCPUs (AMD EPYC, Intel Xeon).", "r²SCAN relaxation of the stack in our DFT code, 10 runs (386 atoms): 370 to 688 s each on 16 vCPUs (AMD EPYC, Intel Xeon)."]}